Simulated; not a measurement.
{"formula": "CaFe2Ga", "space_group": "Pmma", "property": "Bader charges", "method": {"name": "r²SCAN, with Bader's analysis of the density", "program": "our DFT code", "known_error": "In our tests on over 100 crystals, our DFT code's and VASP's mean charges of an element differed by 0.01 e in the median, and by about 0.3 e at most, in perchlorates, where our DFT code's match a calculation with all the electrons."}, "notes": ["A Bader charge is not an oxidation state: in a salt it's usually smaller, and in an alloy it also counts how the atoms share the space.", "Our own script averages the atoms' charges, and gives any maximum of the density on a bond between two like atoms of a non-metal or metalloid to those atoms.", "Electrons between the atoms, as in an electride, count as an atom's unless the density has a maximum there.", "The remaining notes are on the crystal's structure and ground state.", "r²SCAN puts the magnetic metals Cr, Fe and Co too low in energy beside many of their compounds, so one that has been made can seem unstable, most of all where that element is among its competing phases.", "r²SCAN can give a metal moments that are too large, or that the real one lacks, and can choose the wrong order."], "structure": {"cell": {"a": 5.15, "b": 3.928, "c": 7.098}, "sites": [["Ca", "2e", 0.25, 0, 0.3268], ["Fe", "2b", 0, 0.5, 0], ["Fe", "2e", 0.25, 0, 0.9079], ["Ga", "2f", 0.25, 0.5, 0.6886]], "relaxed_in": "r²SCAN", "starting_structure": "a calculated one from the Alexandria database"}, "values": {"mean_charges_e": {"Ca": 1.34, "Fe": -0.25, "Ga": -0.84}, "mean_basin_volumes_Å3": {"Ca": 14.3, "Fe": 15.4, "Ga": 26.7}}, "ground_state": {"method": "r²SCAN", "program": "our DFT code", "energy_above_hull_meV_per_atom": 139, "magnetic_order": "ferromagnetic"}, "run_times": {"this_property": ["Our DFT code, r²SCAN single point with Bader charges (8 atoms, 660 k-points, spin-polarised): 63 s on 16 vCPUs (Intel Xeon)."]}}